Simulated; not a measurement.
{"formula": "ZrS3", "space_group": "P2_1/m", "property": "refractive index and optical absorption", "method": {"name": "r²SCAN+rVV10 by independent particles, moved to HSE06's gap, without excitons, local fields, phonons or spin–orbit coupling", "program": "dft", "known_error": "In our tests on 54 crystals with direct gaps over 1.2 eV, it missed the refractive index measured below the gap by 3% on average, while Abbe numbers were about a quarter too high, and absorption near the edge was often only half the measured."}, "notes": ["Local fields would lower the index and the absorption most for light polarised perpendicular to its layers. In our tests on four layered semiconductors, that index less the one within the layers was 0.2 to 0.6 too high, so a large birefringence may be half the real one, and a small one many times too small or of the wrong sign.", "The onsets share the error of HSE06's gap. In our tests on 150 semiconductors to which it gave 1 to 4 eV, HSE06 missed the measured gap by 0.3 eV on average, and was up to about 1 eV too narrow in ionic ones.", "Coordinates of k are in the reciprocal axes of the conventional cell.", "The remaining notes are on the crystal's structure and ground state.", "The gap in r²SCAN+rVV10 is typically 20 to 30% too narrow, by our tests."], "caution": "Some of these results are doubtful; see the notes after them.", "structure": {"cell": {"a": 5.147, "b": 3.637, "c": 9.014, "beta": 97.38}, "sites": [["Zr", "2e", 0.2153, 0.25, 0.3453], ["S", "2e", 0.0274, 0.25, 0.8284], ["S", "2e", 0.626, 0.25, 0.8316], ["S", "2e", 0.7375, 0.25, 0.4456]], "relaxed_in": "r²SCAN+rVV10", "starting_structure": "a calculated one from the Materials Project"}, "values": {"refractive_index_at_long_wavelengths": 2.72, "electronic_permittivity": 7.41, "refractive_index_at_589_nm": 2.99, "refractive_index_at_589_nm_by_polarisation": {"perpendicular to the ab plane": 2.78, "along a": 3.02, "along b": 3.16}, "birefringence_at_long_wavelengths": 0.223, "birefringence_at_589_nm": 0.376, "abbe_number": null, "onset_of_direct_absorption_at_1_per_μm_eV": 2.35, "onset_above_band_gap_eV": 0.37, "onset_of_direct_absorption_at_10_per_μm_eV": 2.58, "direct_absorption_at_589_nm_per_μm": 0.031, "efficiency_of_an_ideal_solar_cell_0.5_μm_thick_by_direct_absorption_percent": 13.6}, "ground_state": {"method": "r²SCAN+rVV10", "program": "dft", "energy_above_hull_meV_per_atom": 0, "magnetic_order": "none"}, "notes_on_the_results": {"notes": ["Every transition is moved up by 0.53 eV, which makes the least direct gap 2.06 eV, as in HSE06. The band gap in HSE06 is 1.98 eV, and without phonons nothing is absorbed between the two.", "The transition across r²SCAN+rVV10's least direct gap, at the zone-boundary point k = (0, 0, 0.5), is forbidden or nearly so: its Kane energy 2|p|²/m is under 0.01 eV. The first transition at that point whose mean Kane energy is 1 eV or more lies 0.69 eV higher.", "Some polarisation reaches 1 per μm at 2.26 eV, and at 2.42 eV all of them do, a spread of 0.17 eV.", "Up to 9 eV, the mean ε₂, smoothed, has peaks of 2.6 at 2.7 eV, 12 at 5.0 eV and 14 at 5.9 eV.", "Light of 589 nm lies above the direct gap, so the index there is the real part of a complex one, which we haven't tested and which can change fast with the wavelength. The mean index rises by 0.4449 from 656 to 486 nm, for an Abbe number of 4.5, which doesn't count, since the crystal absorbs at or near those wavelengths.", "Sunlight (AM1.5G) offers 15.0 mA/cm² above the band gap of 1.98 eV, of which a film 500 nm thick on a mirror, with no reflection at its front, absorbs 8.9. With only the radiative loss of a perfect absorber with that gap, a film's efficiency would be 13.6%."]}, "run_times": {"this_property": ["HSE06 single point with band energies (8 atoms, 96 k-points, bands at 3 k-points): 45 s on 16 vCPUs (AMD EPYC).", "r²SCAN+rVV10 single point with independent-particle optics, 2 runs (8 atoms, 120 k-points): 10 s (1 k-point for the optics, 24 empty bands) and 2.5 min (43 empty bands) on 4 vCPUs (AMD EPYC).", "Together these used 23 vCPU-minutes."]}}